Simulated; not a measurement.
{"formula": "SbTeSe3", "space_group": "P2_1/m", "property": "electric field gradients and quadrupole couplings", "method": {"name": "r²SCAN+rVV10", "program": "dft", "known_error": "In our tests on 74 crystals, 83 quadrupole couplings of various elements lay typically 10% from the measured ones, and within 25% four times in five, though small ones can be far off."}, "notes": ["The gradients are for atoms at rest. Vzz is the tensor's principal value of largest size. A coupling is the size of eQVzz/h, for the isotope's tabulated quadrupole moment Q (Stone, IAEA, INDC(NDS)-0833, 2021). A site's number counts its element's sites in the structure's order.", "Spin–orbit coupling is left out, which can move the gradients at and beside Sb and Te. In our tests it moved some heavy elements' by next to nothing, and Bi's in Bi₂Se₃ by over half."], "caution": "Some of these results are doubtful; see the notes after them.", "structure": {"cell": {"a": 6.328, "b": 4.156, "c": 11.437, "beta": 97.55}, "sites": [["Sb", "2e", 0.257, 0.25, 0.0108], ["Te", "2e", 0.3717, 0.25, 0.3581], ["Se", "2e", 0.5635, 0.25, 0.834], ["Se", "2e", 0.7341, 0.25, 0.4579], ["Se", "2e", 0.9243, 0.25, 0.1348]], "relaxed_in": "r²SCAN+rVV10", "starting_structure": "a calculated one from the Alexandria database"}, "values": {"sites": {"Sb": {"Vzz_1e21_V_per_m2": -6.72, "asymmetry": 0.22, "Vzz_axis": "along a", "isotope": "121Sb", "quadrupole_coupling_size_MHz": 88.2, "highest_NQR_line_MHz": 26.2}, "Te": {"Vzz_1e21_V_per_m2": 24.1, "asymmetry": 0.51}, "Se1": {"Vzz_1e21_V_per_m2": -25.1, "asymmetry": 0.17}, "Se2": {"Vzz_1e21_V_per_m2": 29.5, "asymmetry": 0.04}, "Se3": {"Vzz_1e21_V_per_m2": -8.64, "asymmetry": 0.28}}}, "ground_state": {"method": "r²SCAN+rVV10", "program": "dft", "energy_above_hull_meV_per_atom": 109, "magnetic_order": "none"}, "notes_on_the_results": {"notes": ["By Löwdin's projections, Sb's p orbital along the axis of Vzz holds 0.89 electrons, and the two across it 0.83 each on average. These counts move charge from anions to cations, so they compare only between sites with like neighbours, and to about 0.03 electron. In our tests an imbalance of under 0.2 electron followed the gradient poorly.", "At Te, Se1, Se2 and Se3, a coarser mesh of k-points may change the gradient by up to a quarter, or by 0.04 × 10²¹ V/m² where it is small."]}, "run_times": {"this_property": ["r²SCAN+rVV10 single point with electric field gradients, 2 runs (10 atoms): 14 s (640 k-points) and 36 s (1,300 k-points) on 16 vCPUs (AMD EPYC).", "r²SCAN+rVV10 single point (10 atoms, 288 k-points): 19 s on 16 vCPUs (AMD EPYC).", "Together these used 18 vCPU-minutes."]}}